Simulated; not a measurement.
{"formula": "As2Se3", "space_group": "C2/m", "property": "point defect", "of": {"defect": "interstitial As"}, "method": {"name": "DD-RSH-CAM supercell at one k-point, with the atoms relaxed from where r²SCAN+rVV10 left them after a search in PBEsol, and corrected for its size, with r²SCAN+rVV10's changes of energy in a larger supercell of 100 atoms", "program": "VASP 6.6.1, with our DFT code for the band gap and the permittivities, and pydefect 0.10.1 for the correction", "known_error": "This sort of defect wasn't checked systematically, but donors' levels deeper than 0.1 eV were 0.4 eV from measured ones on average, and anion vacancies' 0.2 eV; those tests had no larger supercell and no relaxation in the hybrid."}, "notes": ["Charges from +3 to +1 were calculated, in a supercell of 50 atoms whose images lie 9.5 Å apart. There, at one mean-value k-point, away from Γ, VASP relaxed 27 defect structures with PBEsol, and then, with r²SCAN+rVV10, the best at each charge that the defect held. A relaxation stops, often at its first step in the second functional, once it is predicted to gain under 4 meV more in the first or 8 meV in the second, and that gain is counted. One that runs out of steps may have up to 50 meV left. The size correction (after Kumagai and Oba) uses a static permittivity of 13 to 99 by axis.", "Only its likeliest places were calculated, so a lower one may have been missed.", "The remaining notes are on the crystal's structure and ground state.", "The measured crystal that matches it was made under high pressure, and may be only metastable at normal pressure.", "A real form can lie above another if it is made at high pressure or temperature. DFT can also misrank two forms, as r²SCAN puts rutile above anatase, and hcp Co above bcc."], "caution": "Some of these results are doubtful; see the notes after them.", "values": {"stable_charges": null, "transition_levels": null}, "structure": {"cell": {"a": 13.679, "b": 3.734, "c": 9.503, "beta": 94.74}, "sites": [["As", "4i", 0.1154, 0, 0.4328], ["As", "4i", 0.2955, 0, 0.8623], ["Se", "4i", 0.1309, 0, 0.9661], ["Se", "4i", 0.2728, 0, 0.3346], ["Se", "4i", 0.4665, 0, 0.7111]], "relaxed_in": "r²SCAN+rVV10", "starting_structure": "a measured one from the Crystallography Open Database"}, "ground_state": {"method": "r²SCAN+rVV10", "program": "our DFT code", "energy_above_hull_meV_per_atom": 14, "magnetic_order": "none"}, "notes_on_the_results": {"notes": ["VASP then relaxed the perfect cell and three of the defect's structures in DD-RSH-CAM, on the same lattice but without dispersion forces. The perfect cell's atoms moved by up to 0.05 Å, which gained 0.19 eV, and the defect's structures were given the same moves beforehand. The valence-band top is the perfect cell's highest level, moved by r²SCAN's step from its k-point to the true top. The gap of 0.91 eV is DD-RSH-CAM's by our DFT code on r²SCAN's structure, less the 0.06 eV by which relaxing narrowed it at the cell's k-point. DD-RSH-CAM's share of exact exchange falls from 100% at short range to 6% at long range, which is the inverse of the crystal's electronic permittivity, and is half way between at 0.4 Å.", "With r²SCAN+rVV10, VASP also relaxed the states that are stable or nearly so in a larger supercell, of 100 atoms whose images lie 13.7 Å apart, and corrected them likewise. That changed their energies by +0.13 eV at +3, +0.23 eV at +2 and +0.33 eV at +1. DD-RSH-CAM wasn't run in that cell, and its energies at those charges are given the same changes. A still larger cell might move a level by up to as much again, either way.", "Its levels in DD-RSH-CAM aren't settled, since not every run finished soundly.", "Counting from the valence-band top, the study from r²SCAN+rVV10's energies, in HSE06's gap of 1.1 eV, has (+3/+1) at 0.82 eV; (+1/0) shallow, under 0.01 eV from the conduction-band bottom by a hydrogen-like model. That puts (+3/+1) 0.24 eV below HSE06's conduction-band bottom. Not all of that study's levels are settled.", "These further numbers aren't settled. A state at a charge of +3 isn't counted, since in the hybrid even the atoms far from the defect moved a long way. If it is counted, then by DD-RSH-CAM's own states, at +3, +2 and +1, the charge is +3 throughout the gap.", "The remaining notes are on the crystal's structure and ground state.", "The crystal lies 14 meV per atom above another structure of this formula, a measured one (COD 9011471) in space group P2_1/c, whose strongest bonds, judged by their lengths, form layers.", "At its size, the gap in r²SCAN+rVV10 is typically 20 to 40% too narrow, by our tests, and can be under half the real one."]}, "run_times": {"this_property": ["Our DFT code, r²SCAN DFPT permittivity and Born charges with their ground state (10 atoms, 108 k-points, 450-point k-mesh for the density and further k-points of its own for the field's response): 2.3 min on 16 vCPUs (AMD EPYC).", "Our DFT code, RPA@r²SCAN dielectric matrix at one q-point with its ground state (10 atoms, 3 k-points, 1,009 empty bands, 150 eV screening cutoff): 18 s on 16 vCPUs (AMD EPYC).", "Our DFT code, DD-RSH-CAM single point (10 atoms, 81 k-points): 1.9 min on 16 vCPUs (AMD EPYC).", "Our DFT code, DD-RSH-CAM's screened stand-in single point with band energies (10 atoms, 81 k-points, bands at 11 k-points): 4.8 min on 16 vCPUs (AMD EPYC).", "Our DFT code, r²SCAN single point, 2 runs (10 atoms): 6 s (40 k-points) and 14 s (160 k-points) on 4 vCPUs (AMD EPYC).", "Our DFT code, r²SCAN single point with band energies, 2 runs (10 atoms, 108 k-points): 7 s (bands at 67 k-points) and 11 s (bands at 157 k-points) on 16 vCPUs (AMD EPYC).", "Our DFT code, r²SCAN single point with band energies, 5 runs (10 atoms): from 9 s (108 k-points, bands at 10 k-points) to 18 s (108 k-points, bands at 55 k-points) on 4 vCPUs (AMD EPYC), summing to 65 s.", "Our DFT code, HSE06 single point with band energies (10 atoms, 81 k-points, bands at 13 k-points): 4.7 min on 16 vCPUs (AMD EPYC).", "Our DFT code, r²SCAN DFPT Γ-point phonons, permittivity and Born charges with their ground state (10 atoms, 108 k-points, 450-point k-mesh for the density and further k-points of its own for the field's response): 3.0 min on 16 vCPUs (AMD EPYC).", "pydefect, finite-size charge corrections, 36 runs: 2 to 4 s each on 4 vCPUs, summing to 1.7 min.", "Its runs, timed or not, include those on the perfect crystal, and the semilocal search for the defect's structures."]}}